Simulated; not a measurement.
{"formula": "KCoOsP2", "space_group": "I-4m2", "property": "Bader charges", "method": {"name": "r²SCAN, with Bader's analysis of the density", "program": "our DFT code", "known_error": "In our tests on over 100 crystals, our DFT code's and VASP's mean charges of an element differed by 0.01 e in the median, and by about 0.3 e at most, in perchlorates, where our DFT code's match a calculation with all the electrons."}, "notes": ["A Bader charge is not an oxidation state: in a salt it's usually smaller, and in an alloy it also counts how the atoms share the space.", "Our own script averages the atoms' charges, and gives any maximum of the density on a bond between two like atoms of a non-metal or metalloid to those atoms.", "Electrons between the atoms, as in an electride, count as an atom's unless the density has a maximum there.", "The values leave out spin–orbit coupling."], "structure": {"cell": {"a": 3.808, "c": 13.231}, "sites": [["K", "2a", 0, 0, 0], ["Co", "2c", 0, 0.5, 0.25], ["Os", "2d", 0, 0.5, 0.75], ["P", "4e", 0, 0, 0.343]], "relaxed_in": "r²SCAN", "starting_structure": "a calculated one from the Alexandria database"}, "values": {"mean_charges_e": {"K": 0.8, "Co": 0.22, "Os": -0.16, "P": -0.43}, "mean_basin_volumes_Å3": {"K": 20.2, "Co": 12.0, "Os": 19.1, "P": 22.3}}, "ground_state": {"method": "r²SCAN", "program": "our DFT code", "energy_above_hull_meV_per_atom": 0, "magnetic_order": "none"}, "run_times": {"this_property": ["Our DFT code, r²SCAN single point with Bader charges (5 atoms, 972 k-points): 37 s on 4 vCPUs (Intel Xeon)."]}}